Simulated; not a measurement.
{"molecule": "CH2Ph", "what": "The cross section and rate for the ionisation of benzyl radical by electrons, with its polarisability, in the gas", "formula": "C7H7", "smiles": "[CH2]c1ccccc1", "about": "Each species is calculated as one molecule in vacuum, in its lowest form found. Molecules are chosen to fill series, and some have never been made.", "series": ["The ions of hydrocarbon radicals, in the gas"], "method": {"structure": "The lowest form found of the neutral, a doublet, from starts that the learned potential OrbMol-v2 proposed. It was relaxed in ωB97X-D3(BJ), in PySCF.", "cross_section": "The binary-encounter-Bethe (BEB) model of Kim and Rudd (Phys. Rev. A 50, 3954), a formula with no fitted constant, on the binding and kinetic energies of Hartree–Fock orbitals from PySCF 2.15.1. Those are in def2-TZVP. The level with the largest share (97%) of the orbital that ωB97X-D3(BJ)'s ion lacks is moved to ωB97M-V's vertical ionisation energy, as is any that lies above that, and the others keep Hartree–Fock's energies, which are often too deep. The rates depend strongly on those levels, so they're rougher than the peak. It's the total over all the ions that a collision gives, but leaves out excitation followed by autoionisation. Orbitals of like energies are listed together.", "on_G₀W₀'s_levels": "The same sum, on ωB97X-D3(BJ)'s orbitals in that basis, with their binding energies from PySCF's G₀W₀ (density-fitted, by analytic continuation), and with no level moved. Each estimates a band of the photoelectron spectrum, without spin–orbit coupling, though beyond about 20 eV a real band often breaks up into satellites. Levels that DFT puts deeper than 40 eV only keep DFT's energies, and are marked so. A level's make-up is Löwdin's, in the free atoms' orbitals. Each spin has levels of its own, which only roughly stand for the ion's multiplets.", "dipole_and_polarisability": "ωB97M-V without its VV10 term, in PySCF, with all electrons in x2c-TZVPPall and diffuse functions. The polarisability is the electronic part alone, from the dipole in small static fields."}, "checks_against_measurements": ["On 13 measured peak cross sections of main-group molecules (etchants, CO2 and halides of Si, Ga, Ge and Sn), BEB on Hartree–Fock's levels is off by a mean of 1.54 Å² (20.6%), and it misses the limits that were set beforehand (20% in values, 50% in their differences, and 85% of those with the right sign). Its mean signed error is -9.8%, and its largest is 3.71 Å². Its differences between related molecules are 38% off, and 10 of the 11 that are clearly not zero have the right sign. On those 13, BEB on G₀W₀'s levels is off by 22.7%, and misses the limits too. On 7 more (alcohols, oxides of nitrogen and C2H2), which are too few to judge, the two are off by 12.5% and 20.6%, or 16.1% and 19.5% with a rough value for SiMe4.", "The rates, and the cross sections away from the peak, aren't checked.", "On 240 measured photoelectron bands up to 20 eV, of 50 small closed-shell molecules with no metal (matched in order), G₀W₀ is off by a mean of 0.24 eV (1.6%) and at most 1.0 eV, which passes the limit of 3% that was set beforehand. On 58 measured first bands of closed shells, many with heavy atoms, G₀W₀ is off by a mean of 0.15 eV (1.3%) and at most 0.5 eV, which passes the limit of 3% that was set beforehand. Radicals' aren't checked.", "On 16 measured polarisabilities (of hydrides, halides, three metallocenes and OsO4), ωB97M-V is off by a mean of 0.31 Å³ (3.6%), which passes the limit of 6% that was set beforehand, as do its trends. It had no case like this one, so this counts as unchecked."], "doubts": ["Some of these results are doubtful; see the notes after them."], "vertical_ionisation_energy_eV": {"ωB97M-V": 7.2, "PBE0-D3(BJ)": 7.29, "r²SCAN-D4": 7.36, "B2GP-PLYP-D3(BJ)": 7.01, "CCSD(T)": 7.21}, "Hartree–Fock_orbitals_[binding_eV,kinetic_eV,electrons]": [[8.5, 32.7, 1, "moved to the ionisation energy"], [9.7, 29.4, 1], [10.1, 29.1, 2], [11.4, 28.2, 1], [13.1, 37.1, 2], [13.6, 24.3, 1], [13.6, 39.2, 2], [14.2, 24.5, 1], [14.9, 32.5, 2], [15.7, 33.3, 4], [17.3, 34.7, 4], [18.7, 27.1, 2], [21.3, 37.3, 2], [22.2, 37.6, 2], [23.9, 39.5, 1], [25.5, 41.1, 1], [27.6, 42.2, 2], [28.4, 41.3, 2], [31.3, 39.1, 2], [305.6, 435.8, 14]], "BEB_cross_section_Å²": {"8 eV": 0.114, "10 eV": 0.423, "12 eV": 1.11, "15 eV": 2.43, "20 eV": 5.39, "30 eV": 10.0, "50 eV": 14.0, "70 eV": 14.9, "100 eV": 14.5, "200 eV": 11.5, "500 eV": 6.72, "1000 eV": 4.08}, "its_peak": {"eV": 74, "Å²": 14.9}, "BEB_rate_coefficient_for_Maxwellian_electrons_m³_per_s": {"kT = 2 eV": {"value": 6.4e-16, "with_the_methods'_highest_and_lowest_ionisation_energies": [6e-16, 7e-16]}, "kT = 3 eV": {"value": 3.9e-15, "with_the_methods'_highest_and_lowest_ionisation_energies": [3.7e-15, 4.1e-15]}, "kT = 5 eV": {"value": 2.1e-14, "with_the_methods'_highest_and_lowest_ionisation_energies": [2.1e-14, 2.2e-14]}, "kT = 10 eV": {"value": 1e-13, "with_the_methods'_highest_and_lowest_ionisation_energies": [1e-13, 1.1e-13]}}, "on_G₀W₀'s_levels": {"G₀W₀_levels_[binding_eV,kinetic_eV,electrons,make-up]": [[7.4, 33.5, 1, "99% C 2p"], [9.2, 29.9, 1, "98% C 2p"], [9.6, 29.5, 2, "98% C 2p"], [10.6, 28.9, 1, "97% C 2p"], [12.1, 37.8, 2, "69% C 2p, 30% H 1s"], [12.5, 40.1, 2, "76% C 2p, 22% H 1s"], [12.6, 24.9, 1, "95% C 2p"], [12.9, 25.2, 1, "94% C 2p"], [13.9, 33.5, 2, "66% C 2p, 31% H 1s"], [14.3, 35.4, 2, "76% C 2p, 20% H 1s"], [14.6, 33.1, 2, "72% C 2p, 24% H 1s"], [15.8, 35.3, 4, "64% C 2p, 22% H 1s"], [17.1, 28.0, 2, "60% C 2p, 28% H 1s"], [19.0, 37.8, 2, "50% C 2p, 28% C 2s"], [19.7, 38.3, 2, "52% C 2p, 29% C 2s"], [21.3, 40.8, 1, "45% C 2s, 35% C 2p"], [21.8, 41.4, 1, "48% C 2s, 33% C 2p"], [23.6, 42.9, 2, "60% C 2s, 27% C 2p"], [24.2, 42.0, 2, "62% C 2s, 26% C 2p"], [26.6, 39.7, 2, "74% C 2s"], [279.8, 435.4, 14, "99% C 1s", "DFT's"]], "BEB_cross_section_Å²": {"8 eV": 0.0838, "10 eV": 0.48, "12 eV": 1.29, "15 eV": 3.1, "20 eV": 6.7, "30 eV": 12.0, "50 eV": 16.2, "70 eV": 17.0, "100 eV": 16.4, "200 eV": 12.8, "500 eV": 7.46, "1000 eV": 4.51}, "its_peak": {"eV": 71, "Å²": 17.0}, "BEB_rate_coefficient_for_Maxwellian_electrons_m³_per_s": {"kT = 2 eV": 7.4e-16, "kT = 3 eV": 4.7e-15, "kT = 5 eV": 2.6e-14, "kT = 10 eV": 1.2e-13}, "agreement": "Its first level, at 7.36 eV, is 2% above ωB97M-V's vertical ionisation energy. Its peak is 14% above that on Hartree–Fock's levels, and its rate at kT = 3 eV is 20% above theirs."}, "in_ωB97M-V": {"dipole_moment_D": 0.11, "mean_polarisability_Å³": 13.1}, "atoms_in_ωB97X-D3(BJ)_Å": "C 0.000 0.000 0.000; C -1.406 0.118 0.008; C -2.246 -1.019 -0.179; C -3.628 -0.897 -0.169; C -4.229 0.355 0.026; C -3.425 1.489 0.212; C -2.042 1.379 0.205; H 0.638 0.876 0.145; H 0.481 -0.970 -0.151; H -1.782 -1.998 -0.333; H -4.252 -1.783 -0.314; H -5.319 0.447 0.031; H -3.891 2.467 0.365; H -1.419 2.267 0.351", "notes_on_the_results": {"doubts": ["In the reference determinant of B2GP-PLYP-D3(BJ), CH2Ph is a mixture of spins (⟨S²⟩ is 0.95, against 0.75 for a pure doublet), which makes B2GP-PLYP-D3(BJ) less sure."]}, "run_times": ["ωB97X-D3(BJ) relaxations of a neutral species, with its vibrations, and its single points in four functionals and with spin–orbit coupling, and its ions at that structure, its Hartree–Fock orbitals and its dipole in small fields, in PySCF (14 atoms): 493 s on 8 vCPUs (AMD EPYC).", "ωB97X-D3(BJ) single points of a neutral and its cation, with the neutral's Hartree–Fock orbitals and G0W0 levels, in PySCF (14 atoms): 80 s on 4 vCPUs (AMD EPYC)."]}